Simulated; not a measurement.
{"formula": "Ag3Au4Sn2", "space_group": "P-1", "property": "relaxed structure and formation energy", "method": {"name": "r²SCAN", "program": "dft", "known_error": "On alloys and other crystals with few anions or none in our tests, it missed measured formation enthalpies by 0.05 eV per atom and volumes by 1.5% on average. Its competing phases and elements may have used any of our builds. Put on one zero, their energies agreed within 0.13 meV per atom in nine of ten, but about one magnetic run in fifty ended in another state."}, "notes": ["The values with spin–orbit coupling rest on a further run, with no atom moved. All the others leave it out.", "The hull is built from a list of measured and predicted phases of these elements, in the same method. Most of those were relaxed by a learned potential and then loosely by DFT, which in a few left the potential's cell as it was.", "In our tests the cohesive energies of 22 transition metals missed by 0.4 eV per atom on average, and a compound carries its elements' errors in proportion.", "The states at the Fermi level are averaged over about 0.1 eV.", "A label such as Ag1 counts that element's sites, in the structure's order.", "The crystal's structure is within 0.1 Å of space group C2/m.", "The formation energy is relative to fcc Ag, fcc Au and grey Sn.", "Our list of phases has no other structure of this formula, so none was compared.", "r²SCAN puts grey tin, the reference for Sn, about 0.1 eV per atom too far below white tin, the metal (against the real difference in Mehl et al., arXiv:2010.07168). So a metal's formation energy can be about 0.1 eV too high for each Sn atom, as our fit to measured intermetallics also finds, with a wide scatter. That changes its energy above the hull only where elemental Sn is a competing phase."], "structure": {"cell": {"a": 4.383, "b": 4.979, "c": 8.835, "alpha": 79.26, "beta": 89.74, "gamma": 63.97}, "sites": [["Ag", "1a", 0, 0, 0], ["Ag", "2i", 0.3368, 0.3266, 0.4466], ["Au", "2i", 0.0076, 0.9866, 0.3398], ["Au", "2i", 0.3377, 0.3257, 0.1119], ["Sn", "2i", 0.3299, 0.3396, 0.78]], "relaxed_in": "r²SCAN", "before_relaxation": {"source": "a calculated one from the Alexandria database", "space_group": "P-1", "cell": {"a": 4.557, "b": 4.941, "c": 8.807, "alpha": 82.05, "beta": 89.03, "gamma": 63.29}, "sites": [["Ag", "1a", 0, 0, 0], ["Ag", "2i", 0.3373, 0.3259, 0.4455], ["Au", "2i", 0.0089, 0.9856, 0.3386], ["Au", "2i", 0.337, 0.3257, 0.1119], ["Sn", "2i", 0.3289, 0.3401, 0.7793]]}}, "values": {"formation_energy_eV_per_atom": -0.034, "energy_above_hull_meV_per_atom": 63, "cohesive_energy_eV_per_atom": 3.24, "band_gap_eV": 0.0, "states_at_fermi_level_per_eV_per_atom": 0.23, "unenhanced_sommerfeld_coefficient_mJ_per_K2_per_mol_of_atoms": 0.53, "density_g_per_cm3": 13.21, "volume_Å3_per_atom": 18.84, "magnetic_order": "none", "formation_energy_with_spin_orbit_eV_per_atom": -0.026, "band_gap_with_spin_orbit_eV": 0.0, "states_at_fermi_level_with_spin_orbit_per_eV_per_atom": 0.23, "dimensions_of_bonding": 3, "is_polar": false, "nearest_neighbours_Å": {"Au–Au": 2.86, "Ag–Ag": 2.88, "Ag–Au": 2.91, "Au–Sn": 2.92}, "neighbours": {"Ag1": "8 Au at 2.91 to 2.99 Å and 4 Sn (2 at 3.10 and 2 at 3.12 Å) [cuboctahedron]", "Ag2": "3 Ag (1 at 2.88 and 2 at 2.95 Å), 6 Au at 2.91 to 3.04 Å and 3 Sn (1 at 2.96, 1 at 3.13 and 1 at 3.14 Å) [cuboctahedron]", "Au1": "3 Au (1 at 2.86, 1 at 3.14 and 1 at 3.16 Å), 6 Ag at 2.91 to 3.04 Å and 3 Sn (1 at 2.94, 1 at 2.95 and 1 at 2.98 Å) [cuboctahedron]", "Au2": "4 Ag at 2.91 to 2.98 Å, 4 Sn (3 at 2.92 and 1 at 2.93 Å) and 4 Au at 3.13 to 3.16 Å [cuboctahedron]", "Sn": "7 Au at 2.92 to 2.98 Å and 5 Ag at 2.96 to 3.14 Å [cuboctahedron]"}, "lowest_mixture_of_other_formulas": [{"formula": "Ag4Au3", "space_group": "Immm", "share_of_atoms": 0.467, "formation_energy_eV_per_atom": -0.074, "structure_is_from": "Alexandria"}, {"formula": "AuSn", "space_group": "P6_3/mmc", "share_of_atoms": 0.444, "formation_energy_eV_per_atom": -0.13, "structure_is_from": "the Materials Project"}, {"formula": "Ag3Au", "space_group": "Pm-3m", "share_of_atoms": 0.089, "formation_energy_eV_per_atom": -0.059, "structure_is_from": "the Materials Project"}], "energy_above_that_mixture_meV_per_atom": 63}, "notes_on_the_results": {"notes": ["DFT reaches this structure both by itself and after a learned potential has taken the relaxation's first steps. No distortion of lower symmetry was looked for, except any that an order of spins or orbitals brings, so the crystal may be unstable against one.", "No lower state came from starting with parallel spins."]}, "run_times": {"relaxation_and_ground_state": ["The learned potential PET-MAD, first guess at the structure, which DFT may not use (9 atoms): 15 s on 4 vCPUs (AMD EPYC).", "r²SCAN single point, 3 runs (9 atoms): from 17 s (60 k-points, spin-polarised) to 28 s (196 k-points, light settings) on 4 vCPUs (AMD EPYC), summing to 65 s.", "r²SCAN single point, 2 runs (9 atoms, 196 k-points, spin-polarised, light settings): 14 to 15 s each on 16 vCPUs (AMD EPYC).", "r²SCAN relaxation, 4 runs (9 atoms): from 14 s (108 k-points, 7 steps) to 34 s (550 k-points, 5 steps) on 16 vCPUs (AMD EPYC), summing to 1.9 min.", "r²SCAN single point with band energies (9 atoms, 280 k-points, bands at 739 k-points): 29 s on 16 vCPUs (AMD EPYC).", "r²SCAN single point with density of states (9 atoms, 126 k-points, 1,008-point k-mesh for the density of states): 14 s on 16 vCPUs (AMD EPYC).", "r²SCAN+SOC single point with density of states (9 atoms, 126 k-points, 1,008-point k-mesh for the density of states): 85 s on 16 vCPUs (AMD EPYC).", "Together these used 77 vCPU-minutes."]}}